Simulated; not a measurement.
{"formula": "Ba2Ga5Ge3", "space_group": "Ibam", "property": "orbital make-up of the electronic states", "method": {"name": "r²SCAN, with Löwdin's projections of the states", "program": "our DFT code", "known_error": "In our tests on 61 crystals, our DFT code and VASP agreed within 0.05 eV on a centre and 1 point on a share nine times in ten, but another choice of orbitals often changes a share by 10 to 60% of itself, and typically moves a centre by 0.1 eV, or by 0.3 for an early metal's d and 0.7 for a metal's p."}, "notes": ["Our DFT code projects the states on free atoms' orbitals, made orthogonal by Löwdin's method, and our own script averages over energy, so counts and shares are approximate.", "A shell's centre is the mean energy of the middle 80% of its filled states, over all its element's atoms, and its marks are the means around their 10% and 90% points. Its count includes its share of the bonds, so a formally empty shell has one too.", "Energies are from the Fermi level, and states are counted down to −17 eV. A shell may have gaps between its marks, so its centre is a mean and needn't be a level. Weight in a distant band can pull a mark far out, and the centre too.", "Densities of states are of both spins, and are converged to about 5%, except beside narrow peaks and in dips. Those at the Fermi level are averaged over about 0.1 eV, so beside a steep edge they take in its tail.", "The rest of the states lies in shells that aren't named, such as most elements' outer s, or in no orbital, as between the atoms. Most metals' empty p shells aren't projected on, so their neighbours' counts and shares take in part of that weight.", "The empty d shell of Ba is projected on for the shares, and not for the counts.", "The d shell of Ba is wide enough to take in part of the neighbours' states, so its weight at the Fermi level can be too high.", "These states are calculated without spin–orbit coupling, which would split Ba 5p."], "structure": {"cell": {"a": 10.091, "b": 13.485, "c": 6.723}, "sites": [["Ba", "8j", 0.2499, 0.3744, 0], ["Ga", "4a", 0, 0, 0.25], ["Ga", "8g", 0, 0.2493, 0.25], ["Ga", "8j", 0.1199, 0.627, 0], ["Ge", "4b", 0.5, 0, 0.25], ["Ge", "8j", 0.123, 0.1232, 0]], "relaxed_in": "r²SCAN", "starting_structure": "a calculated one from the Alexandria database"}, "values": {"filled_shells": {"Ba 5p": {"electrons_per_atom": 5.9, "centre_eV": -14.11, "lower_mark_eV": -14.3, "upper_mark_eV": -12.9}, "Ga 4s": {"electrons_per_atom": 1.2, "centre_eV": -6.38, "lower_mark_eV": -10.2, "upper_mark_eV": -1.9}, "Ga 4p": {"electrons_per_atom": 2.2, "centre_eV": -3.83, "lower_mark_eV": -10.3, "upper_mark_eV": -0.8}, "Ge 4s": {"electrons_per_atom": 1.4, "centre_eV": -8.64, "lower_mark_eV": -10.9, "upper_mark_eV": -3.6}, "Ge 4p": {"electrons_per_atom": 2.9, "centre_eV": -3.33, "lower_mark_eV": -7.6, "upper_mark_eV": -1.0}}, "states_at_the_fermi_level_per_eV_per_atom": 0.28, "mean_states_per_eV_per_atom_in_ranges_from_the_fermi_level": {"−1.5 to 0 eV": 0.3, "−0.3 to 0 eV": 0.31, "0 to 0.3 eV": 0.31, "0 to 1.5 eV": 0.43}, "shares_at_the_fermi_level_percent": {"Ga 4p": 37, "Ge 4p": 23, "Ba 5d": 18, "Ga 4s": 12, "Ge 4s": 5, "the rest": 4}, "states_at_the_fermi_level_per_eV_per_atom_of_its_element": {"Ba 5d": 0.26, "Ga 4s": 0.067, "Ga 4p": 0.21, "Ge 4s": 0.049, "Ge 4p": 0.21}}, "ground_state": {"method": "r²SCAN", "program": "our DFT code", "energy_above_hull_meV_per_atom": 66, "magnetic_order": "none"}, "notes_on_the_results": {"notes": ["Within 1.5 eV of the Fermi level the density of states, per eV and atom and averaged over about 0.1 eV, is highest (0.59) at +0.90 eV. Within 1.5 eV of the Fermi level it is lowest (0.21) at −0.45 eV."]}, "run_times": {"this_property": ["Our DFT code, r²SCAN single point with density of states, 2 runs (20 atoms, 7×7×7 k-mesh, 12×12×12 k-mesh for the density of states): 2.0 to 2.2 min each on 16 vCPUs (AMD EPYC).", "Of these, the runs added for the analysis of the shells (methods run: r²SCAN) used 33 vCPU-minutes.", "Of these, the runs added for the analysis of the Fermi level (methods run: r²SCAN) used 36 vCPU-minutes.", "A calculation may also rest on runs that weren't added for it."]}}